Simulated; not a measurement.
{"formula": "Ga4AlSb5", "space_group": "R3m", "property": "self-trapping of a carrier as a small polaron", "of": {"carrier": "hole"}, "method": {"name": "r²SCAN+rVV10 supercell at one k-point, searched from several distortions in PBEsol, with the carrier's self-interaction avoided by taking its energy from an orbital of the distorted, neutral cell and its forces from a run with a twentieth of it", "program": "VASP 6.6.1, with our DFT code for the permittivities", "known_error": "In 34 cases in oxides and halides, of which only three were free holes, it agreed with measurement on whether a carrier traps itself."}, "notes": ["Only a few of the crystal's bonds and sites were distorted, so a trap elsewhere isn't ruled out.", "The values leave out spin–orbit coupling.", "The remaining notes are on the crystal's structure and ground state.", "Without spin–orbit coupling, a narrow gap in r²SCAN+rVV10 of a compound of Sb, Te, Hg or Tl can be too wide as well as too narrow.", "With spin–orbit coupling a gap in r²SCAN+rVV10 is usually too narrow, so it needn't be nearer the real one than the gap without."], "values": {"trapping_energy_eV": 0.0}, "structure": {"cell": {"a": 4.325, "c": 52.961}, "sites": [["Ga", "3a", 0, 0, 0], ["Ga", "3a", 0, 0, 0.2004], ["Ga", "3a", 0, 0, 0.3998], ["Ga", "3a", 0, 0, 0.6002], ["Al", "3a", 0, 0, 0.8], ["Sb", "3a", 0, 0, 0.0499], ["Sb", "3a", 0, 0, 0.2503], ["Sb", "3a", 0, 0, 0.4498], ["Sb", "3a", 0, 0, 0.6501], ["Sb", "3a", 0, 0, 0.8504]], "relaxed_in": "r²SCAN+rVV10", "starting_structure": "a guess, made by putting other elements into another crystal's structure, and relaxing or resizing it with learned potentials"}, "ground_state": {"method": "r²SCAN+rVV10", "program": "our DFT code", "energy_above_hull_meV_per_atom": 1, "magnetic_order": "none"}, "notes_on_the_results": {"notes": ["The supercell has 70 atoms, and its images lie 11.4 Å apart. In that cell, at one mean-value k-point, away from Γ, VASP relaxed four starting distortions with PBEsol, in which none bound the hole, and then the likeliest of them with r²SCAN+rVV10. In r²SCAN+rVV10, at that k-point, the undistorted cell's highest filled orbital is 69% on Sb and 29% on Ga, counting only what lies within spheres about the atoms.", "No self-trapped hole was found. From the likeliest starting structure it spread too far to count as localised in both functionals, even when the forces that it exerts on the atoms were artificially increased. So the trapping energy is given as 0. A large polaron, wider than the cell, isn't ruled out.", "A starting distortion around a single atom was calculated for Sb and Ga, and for no other element. A lower state may have been missed, since the starting structures covered two of the five sites of Sb and two of the four sites of Ga."]}, "run_times": {"this_property": ["Our DFT code, r²SCAN single point, 2 runs (10 atoms): 9 s (49 k-points) and 15 s (169 k-points) on 4 vCPUs (AMD EPYC).", "Our DFT code, r²SCAN single point with band energies, 2 runs (10 atoms, 100 k-points): 14 s (bands at 7 k-points) and 27 s (bands at 55 k-points) on 4 vCPUs (AMD EPYC).", "Our DFT code, r²SCAN DFPT Γ-point phonons, permittivity and Born charges with their ground state (10 atoms, 169 k-points, further k-points of its own for the field's response): 4.4 min on 16 vCPUs (AMD EPYC)."]}}